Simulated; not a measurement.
{"formula": "Rb2MoAs2O9", "space_group": "P-1", "property": "dielectric response", "method": {"name": "r²SCAN perturbation theory, at 0 K", "program": "dft", "known_error": "In our tests against measurements, in r²SCAN, electronic permittivities under 5, in transition metals' compounds, were typically 10% off (4 crystals), and static ones under 20 were 4% off (85, mostly measured at room temperature)."}, "notes": ["The indices and the reflectance, at normal incidence, hold well below the gap and above the vibrations, and the polarisability is by Clausius and Mossotti's relation. A single permittivity is a mean over directions, and the single index and the reflectance follow from the mean electronic permittivity. The principal indices are listed lowest first, and the birefringence is their spread.", "Tensors have x along a and y in the plane of a and b, and a Born tensor is that of the atom at its site's listed position, with a row for each direction of the field. An element's sites are numbered in the structure's order.", "The listed frequencies are harmonic, at Γ and transverse, with each degenerate set given once. Stability away from Γ wasn't calculated.", "The remaining notes are on the crystal's structure and ground state.", "In a wide-gap oxide of Ti, V, Nb, Ta, Mo or W, the gap in r²SCAN is typically 0 to 15% below the measured edge of absorption, by our tests."], "values": {"static_permittivity": 8.84, "electronic_permittivity": 2.89, "ionic_permittivity": 5.95, "refractive_index": 1.7, "principal_refractive_indices": [1.628, 1.696, 1.775], "birefringence": 0.147, "reflectance_below_the_gap": 0.067, "electronic_polarisability_Å3_per_formula_unit": 22.0, "static_permittivity_tensor": [[6.08, 0, 1.74], [0, 8.71, 0], [1.74, 0, 11.7]], "electronic_permittivity_tensor": [[2.7, 0.03, 0.13], [0.03, 2.88, -0.06], [0.13, -0.06, 3.1]], "born_charges_e": [{"site": "Rb1", "mean": 1.29, "tensor": [[1.66, 0.05, -0.01], [0, 0.99, -0.13], [-0.02, -0.03, 1.22]]}, {"site": "Rb2", "mean": 1.33, "tensor": [[1.48, -0.01, -0.13], [-0.05, 1.36, 0.15], [-0.14, 0.04, 1.14]]}, {"site": "Mo", "mean": 5.21, "tensor": [[3.9, 0.05, 0.63], [0.18, 5.14, -0.72], [1.04, -0.24, 6.6]]}, {"site": "As1", "mean": 3.6, "tensor": [[2.81, 0.64, 0.44], [0.19, 3.8, 0.66], [0.77, -0.53, 4.19]]}, {"site": "As2", "mean": 3.66, "tensor": [[2.56, -0.35, 0.73], [0.12, 3.93, 0.07], [-0.1, 0.78, 4.48]]}, {"site": "O1", "mean": -1.41, "tensor": [[-1.68, -0.33, 0.16], [-0.23, -1.25, -0.03], [0.05, 0.11, -1.31]]}, {"site": "O2", "mean": -1.4, "tensor": [[-1.74, 0.13, -0.07], [0.12, -1.14, -0.07], [0.06, -0.16, -1.32]]}, {"site": "O3", "mean": -1.36, "tensor": [[-1.2, -0.67, 0.31], [-0.75, -1.56, 0.5], [0.36, 0.54, -1.31]]}, {"site": "O4", "mean": -1.25, "tensor": [[-1.13, 0.67, -0.19], [0.7, -1.73, 0.24], [-0.37, 0.39, -0.89]]}, {"site": "O5", "mean": -1.87, "tensor": [[-1.52, -0.72, 0.23], [-0.87, -2.53, 0.76], [0.32, 0.79, -1.55]]}, {"site": "O6", "mean": -1.93, "tensor": [[-1.68, 1.0, -0.39], [1.09, -2.54, 0.55], [-0.38, 0.47, -1.57]]}, {"site": "O7", "mean": -1.88, "tensor": [[-0.96, -0.38, -0.35], [-0.41, -2.41, -1.35], [-0.26, -1.2, -2.29]]}, {"site": "O8", "mean": -2.01, "tensor": [[-1.49, -0.04, -1.0], [-0.07, -1.08, -0.28], [-1.1, -0.25, -3.45]]}, {"site": "O9", "mean": -1.98, "tensor": [[-1.02, -0.04, -0.37], [-0.02, -0.98, -0.35], [-0.26, -0.72, -3.95]]}], "infrared_active_frequencies_cm-1": [50, 62, 68, 72, 82, 95, 108, 122, 133, 142, 153, 167, 178, 195, 206, 234, 247, 263, 277, 306, 316, 348, 369, 374, 391, 409, 413, 491, 515, 569, 714, 766, 814, 846, 861, 904, 919, 928, 969], "permittivity_that_each_adds": [0.37, 0.04, 0.63, 0.23, 0.26, 0.03, 0.43, 0.1, 0.04, 0.1, 0.61, 0.23, 0.08, 0.06, 0.03, 1.04, 0.05, 0.17, 0.0, 0.31, 0.08, 0.02, 0.02, 0.01, 0.03, 0.04, 0.07, 0.17, 0.05, 0.04, 0.23, 0.22, 0.01, 0.01, 0.02, 0.04, 0.01, 0.04, 0.01], "other_optical_frequencies_cm-1": [40, 52, 58, 64, 68, 70, 76, 88, 99, 105, 111, 121, 139, 157, 170, 177, 180, 193, 208, 227, 238, 277, 310, 342, 367, 381, 382, 401, 416, 434, 489, 514, 572, 709, 759, 773, 849, 858, 909, 919, 931, 967], "highest_polar_longitudinal_frequency_cm-1": 979}, "structure": {"cell": {"a": 7.638, "b": 7.589, "c": 9.003, "alpha": 70.05, "beta": 76.91, "gamma": 88.49}, "sites": [["Rb", "2i", 0.0723, 0.2618, 0.1588], ["Rb", "2i", 0.1888, 0.3249, 0.6252], ["Mo", "2i", 0.4286, 0.7295, 0.7511], ["As", "2i", 0.314, 0.8506, 0.4028], ["As", "2i", 0.329, 0.6694, 0.1383], ["O", "2i", 0.1114, 0.7488, 0.4788], ["O", "2i", 0.1228, 0.7109, 0.1175], ["O", "2i", 0.2734, 0.5417, 0.8378], ["O", "2i", 0.2941, 0.9166, 0.7273], ["O", "2i", 0.3292, 0.0838, 0.3535], ["O", "2i", 0.3486, 0.4492, 0.2611], ["O", "2i", 0.419, 0.8185, 0.2182], ["O", "2i", 0.4578, 0.7379, 0.5219], ["O", "2i", 0.4862, 0.7215, 0.9582]], "relaxed_in": "r²SCAN", "starting_structure": "a calculated one from the Materials Project"}, "ground_state": {"method": "r²SCAN", "program": "dft", "energy_above_hull_meV_per_atom": 0, "magnetic_order": "none"}, "notes_on_the_results": {"notes": ["Of the 5.95 that the ions add to the mean permittivity, 1.04 comes from the vibration at 234 cm⁻¹ (kinetic energy 77% O and 16% As), 0.63 from that at 68 cm⁻¹ (69% Rb, 12% O and 11% As) and 0.61 from that at 153 cm⁻¹ (65% O, 24% Mo and 11% As). The lowest vibration that adds 0.1 or more is at 50 cm⁻¹ (80% Rb), and adds 0.37. The polar vibrations' mean frequency, weighted by what each adds and taken over inverse squares, is 109 cm⁻¹.", "The lowest optical vibration's kinetic energy is 75% Rb and 16% O, and the highest one's 89% O.", "The structure's symmetry forbids piezoelectricity."]}, "run_times": {"this_property": ["r²SCAN DFPT Γ-point phonons, permittivity and Born charges with their ground state (28 atoms, 3×3×3 k-mesh, further k-points of its own for the field's response): 7 s on one H100 GPU."]}}